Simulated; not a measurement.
{"formula": "C14H15NO", "space_group": "Pc", "property": "electric field gradients and quadrupole couplings", "method": {"name": "r²SCAN+rVV10", "program": "dft", "known_error": "In our tests on 74 crystals, 83 quadrupole couplings of various elements lay typically 10% from the measured ones, and within 25% four times in five, though small ones can be far off."}, "notes": ["The gradients are for atoms at rest. Vzz is the tensor's principal value of largest size. A coupling is the size of eQVzz/h, for the isotope's tabulated quadrupole moment Q (Stone, IAEA, INDC(NDS)-0833, 2021). A site's number counts its element's sites in the structure's order.", "Our tests had no ²H, and no ¹⁴N in a molecule. Where water or a CH₃, NH₃ or NH₄ group turns, a measured coupling is an average, and can be far smaller.", "The remaining notes are on the crystal's structure and ground state.", "In a crystal of molecules, the gap in r²SCAN+rVV10 was typically 35 to 45% narrower than by G₀W₀ in our tests."], "structure": {"cell": {"a": 13.452, "b": 5.182, "c": 7.972, "beta": 106.24}, "sites": [["C", "2a", 0, 0.0313, 0], ["C", "2a", 0.0052, 0.4149, 0.173], ["C", "2a", 0.0546, 0.1985, 0.1303], ["C", "2a", 0.339, 0.2698, 0.69], ["C", "2a", 0.3883, 0.4472, 0.8178], ["C", "2a", 0.3958, 0.0651, 0.6505], ["C", "2a", 0.4925, 0.4193, 0.9053], ["C", "2a", 0.4999, 0.0393, 0.739], ["C", "2a", 0.5501, 0.2141, 0.868], ["C", "2a", 0.6633, 0.184, 0.959], ["C", "2a", 0.7326, 0.337, 0.8699], ["C", "2a", 0.8456, 0.2934, 0.9568], ["C", "2a", 0.8967, 0.0789, 0.9151], ["C", "2a", 0.9017, 0.4596, 0.0863], ["H", "2a", 0.0375, 0.1375, 0.4662], ["H", "2a", 0.0471, 0.4526, 0.7737], ["H", "2a", 0.1794, -0.0127, 0.1796], ["H", "2a", 0.2024, 0.4617, 0.6287], ["H", "2a", 0.212, 0.2477, 0.4778], ["H", "2a", 0.3451, 0.3908, 0.3473], ["H", "2a", 0.3587, 0.0758, 0.0519], ["H", "2a", 0.5288, 0.4404, 0.5051], ["H", "2a", 0.5423, 0.1237, 0.2087], ["H", "2a", 0.6805, 0.2476, 0.0951], ["H", "2a", 0.6849, -0.0202, 0.9617], ["H", "2a", 0.7131, 0.2793, 0.7323], ["H", "2a", 0.7139, 0.4575, 0.3725], ["H", "2a", 0.856, 0.0543, 0.3136], ["H", "2a", 0.8646, 0.3702, 0.62], ["O", "2a", 0.1562, 0.1566, 0.2176], ["N", "2a", 0.2314, 0.2872, 0.6083]], "relaxed_in": "r²SCAN+rVV10", "starting_structure": "a measured one from the Crystallography Open Database"}, "values": {"sites": {"C1": {"Vzz_1e21_V_per_m2": 2.08, "asymmetry": 0.25}, "C2": {"Vzz_1e21_V_per_m2": 1.92, "asymmetry": 0.36}, "C3": {"Vzz_1e21_V_per_m2": -3.59, "asymmetry": 0.16}, "C4": {"Vzz_1e21_V_per_m2": -2.93, "asymmetry": 0.41}, "C5": {"Vzz_1e21_V_per_m2": 2.14, "asymmetry": 0.27}, "C6": {"Vzz_1e21_V_per_m2": 2.13, "asymmetry": 0.28}, "C7": {"Vzz_1e21_V_per_m2": 2.81, "asymmetry": 0.16}, "C8": {"Vzz_1e21_V_per_m2": 2.87, "asymmetry": 0.15}, "C9": {"Vzz_1e21_V_per_m2": 2.32, "asymmetry": 0.4}, "C10": {"Vzz_1e21_V_per_m2": -0.57, "asymmetry": 0.69}, "C11": {"Vzz_1e21_V_per_m2": -0.55, "asymmetry": 0.64}, "C12": {"Vzz_1e21_V_per_m2": 2.27, "asymmetry": 0.4}, "C13": {"Vzz_1e21_V_per_m2": 2.78, "asymmetry": 0.18}, "C14": {"Vzz_1e21_V_per_m2": 2.89, "asymmetry": 0.1}, "H1": {"Vzz_1e21_V_per_m2": 2.94, "asymmetry": 0.08, "isotope": "2H", "quadrupole_coupling_size_MHz": 0.203, "highest_NQR_line_MHz": 0.156}, "H2": {"Vzz_1e21_V_per_m2": 2.87, "asymmetry": 0.07, "isotope": "2H", "quadrupole_coupling_size_MHz": 0.198, "highest_NQR_line_MHz": 0.152}, "H3": {"Vzz_1e21_V_per_m2": 2.48, "asymmetry": 0.19, "isotope": "2H", "quadrupole_coupling_size_MHz": 0.171, "highest_NQR_line_MHz": 0.137}, "H4": {"Vzz_1e21_V_per_m2": 3.48, "asymmetry": 0.14, "isotope": "2H", "quadrupole_coupling_size_MHz": 0.24, "highest_NQR_line_MHz": 0.189}, "H5": {"Vzz_1e21_V_per_m2": 3.27, "asymmetry": 0.15, "isotope": "2H", "quadrupole_coupling_size_MHz": 0.226, "highest_NQR_line_MHz": 0.178}, "H6": {"Vzz_1e21_V_per_m2": 2.9, "asymmetry": 0.07, "isotope": "2H", "quadrupole_coupling_size_MHz": 0.201, "highest_NQR_line_MHz": 0.154}, "H7": {"Vzz_1e21_V_per_m2": 2.85, "asymmetry": 0.08, "isotope": "2H", "quadrupole_coupling_size_MHz": 0.197, "highest_NQR_line_MHz": 0.151}, "H8": {"Vzz_1e21_V_per_m2": 2.83, "asymmetry": 0.06, "isotope": "2H", "quadrupole_coupling_size_MHz": 0.195, "highest_NQR_line_MHz": 0.15}, "H9": {"Vzz_1e21_V_per_m2": 2.9, "asymmetry": 0.06, "isotope": "2H", "quadrupole_coupling_size_MHz": 0.2, "highest_NQR_line_MHz": 0.153}, "H10": {"Vzz_1e21_V_per_m2": 2.74, "asymmetry": 0.02, "isotope": "2H", "quadrupole_coupling_size_MHz": 0.189, "highest_NQR_line_MHz": 0.143}, "H11": {"Vzz_1e21_V_per_m2": 2.74, "asymmetry": 0.02, "isotope": "2H", "quadrupole_coupling_size_MHz": 0.189, "highest_NQR_line_MHz": 0.143}, "H12": {"Vzz_1e21_V_per_m2": 2.73, "asymmetry": 0.02, "isotope": "2H", "quadrupole_coupling_size_MHz": 0.188, "highest_NQR_line_MHz": 0.142}, "H13": {"Vzz_1e21_V_per_m2": 2.74, "asymmetry": 0.01, "isotope": "2H", "quadrupole_coupling_size_MHz": 0.189, "highest_NQR_line_MHz": 0.143}, "H14": {"Vzz_1e21_V_per_m2": 2.83, "asymmetry": 0.06, "isotope": "2H", "quadrupole_coupling_size_MHz": 0.195, "highest_NQR_line_MHz": 0.15}, "H15": {"Vzz_1e21_V_per_m2": 2.89, "asymmetry": 0.07, "isotope": "2H", "quadrupole_coupling_size_MHz": 0.2, "highest_NQR_line_MHz": 0.153}, "O": {"Vzz_1e21_V_per_m2": 14.3, "asymmetry": 0.71, "isotope": "17O", "quadrupole_coupling_size_MHz": 8.86, "highest_NQR_line_MHz": 2.46}, "N": {"Vzz_1e21_V_per_m2": -7.68, "asymmetry": 0.29, "Vzz_axis": "at 72° to the line to its nearest atom, an H", "isotope": "14N", "quadrupole_coupling_size_MHz": 3.8, "highest_NQR_line_MHz": 3.12}}}, "ground_state": {"method": "r²SCAN+rVV10", "program": "dft", "energy_above_hull_meV_per_atom": 130, "magnetic_order": "none"}, "notes_on_the_results": {"notes": ["By Löwdin's projections, N's p orbital along the axis of Vzz holds 1.68 electrons, and the two across it 1.27 each on average. These counts move charge from anions to cations, so they compare only between sites with like neighbours, and to about 0.03 electron. In our tests such counts followed large changes of a gradient, but not always those of about 10%.", "The remaining notes are on the crystal's structure and ground state.", "Its volume ends 5% smaller than in the measured structure from which it began. The calculation leaves out thermal and zero-point expansion."]}, "run_times": {"this_property": ["r²SCAN+rVV10 single point with electric field gradients (62 atoms, 80 k-points): 38 s on 16 vCPUs (Intel Xeon).", "r²SCAN+rVV10 single point (62 atoms, 80 k-points): 77 s on 16 vCPUs (Intel Xeon).", "Together these used 31 vCPU-minutes."]}}